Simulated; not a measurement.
{"formula": "SmScO3", "space_group": "Pnma", "property": "the electronic and static permittivities, Born charges and optical vibrations at Γ", "method": {"name": "the dielectric response, starting from the crystal as relaxed in r²SCANh", "program": "our DFT code", "run_in": "r²SCANh", "by_quantity": ["birefringence: r²SCANh, of the electrons alone, at long wavelengths; in size", "refractive index: r²SCANh, of the electrons alone, at long wavelengths"], "in_general": "Perturbation theory gives the electronic permittivity and, except in most magnets, the Born charges. Where it can't take the ground state's functional, another stands in. Harmonic vibrations give the ions' part. Against measurements, r²SCAN's electronic permittivity was typically 5% off (HSE06's 2%), at worst 31% high or 66% low, and the top frequency 3%. Across 120 crystals, r²SCAN's static permittivity was typically 4% off below 20, and 21% above. Our DFT code gives the electrons' response and force constants. A repeat uses VASP. Our own scripts take slopes where runs give only forces or Berry phases, impose symmetry and sum rules, find the modes, and apply Gonze and Lee's formulas.", "caveats": ["Our DFT code calculated the response to a field and the vibrations at Γ by perturbation theory in r²SCANh, for the relaxed crystal. The force constants come from a coarser k-mesh than usual, and are corrected by the change that r²SCAN shows between the two. The field's k-mesh was a little too coarse. So the response is corrected by two thirds of the change that r²SCAN shows from that mesh to a converged one, since HSE06's electronic permittivity changed by about that share in our tests.", "Our PAW files hold the 4f electrons of Sm in the core, as those of a trivalent ion, so its 4f moments and levels are left out unless a method treats that shell by name."]}, "values": {"electronic_permittivity": 4.26, "static_permittivity": 22.8, "refractive_index": 2.064, "birefringence": 0.054, "lowest_optical_vibration_at_Γ_in_cm⁻¹": 89, "highest_vibration_at_Γ_without_the_longitudinal_shift_in_cm⁻¹": 677, "highest_vibration_at_Γ_with_the_longitudinal_shift_in_cm⁻¹": 687}, "structure": {"cell": {"a": 5.762, "b": 7.953, "c": 5.506}, "sites": [["Sm", "4c", 0.0599, 0.25, 0.4826], ["Sc", "4a", 0, 0, 0], ["O", "4c", 0.454, 0.25, 0.6165], ["O", "8d", 0.1973, 0.5611, 0.6954]], "relaxed_in": "r²SCANh", "starting_structure": "a measured one from the Crystallography Open Database"}, "notes_on_the_results": {"notes": ["Our DFT code calculated the response to a field and the vibrations at Γ by perturbation theory in r²SCANh, for the relaxed crystal. The force constants come from a coarser k-mesh than usual, and are corrected by the change that r²SCAN shows between the two. The field's k-mesh was a little too coarse. So the response is corrected by two thirds of the change that r²SCAN shows from that mesh to a converged one, since HSE06's electronic permittivity changed by about that share in our tests. Uncorrected, its mean is 4.23.", "Electronic permittivity ε∞, with the ions held: 4.31 along a, 4.12 along b and 4.34 along c, with a mean of 4.26. Well below the gap and above the vibrations, the mean gives a refractive index of 2.064, and the birefringence is 0.054.", "Born charges in e, as means over directions: Sm +3.89 (principal values +3.57, +3.87 and +4.24), Sc +3.93, O1 −2.63 (principal values −3.03, −2.88 and −1.97), O2 −2.60 (principal values −3.22, −2.45 and −2.13).", "Static permittivity, with the ions free and the cell held: 20.3 along a, 24.3 along b and 23.8 along c, with a mean of 22.8. Of the 18.5 that the ions add to the mean, 3.91 comes from the vibration at 140 cm⁻¹ (kinetic energy 67% O, 21% Sm and 12% Sc), 3.32 from that at 172 cm⁻¹ (55% O, 29% Sm and 16% Sc) and 1.75 from that at 202 cm⁻¹ (41% O, 34% Sm and 25% Sc). The lowest vibration that adds 0.1 or more is at 104 cm⁻¹ (82% Sm and 13% Sc), and adds 0.22. The polar vibrations' mean frequency, weighted by what each adds and taken over inverse squares, is 198 cm⁻¹.", "Optical vibrations at Γ, without the longitudinal shift, run from 89 to 677 cm⁻¹, and number 57. The lowest one's kinetic energy is 78% Sm and 16% O, and the highest one's 100% O. With the field that a long polar wave brings, the highest frequency in any direction is 687 cm⁻¹, and that vibration's kinetic energy is 76% O and 20% Sc."]}, "run_times": {"this_calculation": ["Our DFT code, r²SCANh DFPT Γ-point phonons with their ground state (20 atoms, 3×3×3 k-mesh): 34 min on 16 vCPUs (AMD EPYC).", "Our DFT code, r²SCAN DFPT Γ-point phonons with their ground state, 2 runs (20 atoms): 3.4 min (3×3×3 k-mesh) and 3.5 min (36 k-points) on 16 vCPUs (Intel Xeon).", "Our DFT code, r²SCANh single point (20 atoms, 12 k-points): 21 s on 16 vCPUs (AMD EPYC).", "Our DFT code, r²SCANh DFPT permittivity and Born charges with their ground state (20 atoms, 12 k-points): 2.8 min on 16 vCPUs (AMD EPYC).", "Our DFT code, r²SCAN DFPT permittivity and Born charges with their ground state (20 atoms, 12 k-points): 60 s on 4 vCPUs (AMD EPYC).", "Our DFT code, r²SCAN DFPT permittivity and Born charges with their ground state (20 atoms, 36 k-points, 144-point k-mesh for the field's response in a reduced basis): 59 s on 16 vCPUs (AMD EPYC).", "Together these used 12 vCPU-hours."]}}